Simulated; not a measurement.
{"material": "amorphous Mg₀.₈Ba₀.₂O₁ on Ge", "family": "amorphous insulators on silicon, germanium and other cubic channels", "design": {"channel": "Ge", "host": "Mg", "guest": "Ba", "share": 0.2, "nitrogen": 0}, "what": "one cell of amorphous Mg₀.₈Ba₀.₂O₁", "formula": "Ba12Mg48O60", "method": "Quenched from the melt with the learned potential PET-MAD, which also gave the vibrations, and relaxed with its cell in r²SCAN (our DFT code). The gap with vibrations is from one snapshot, so its difference from the gap at rest is noisy. A gap is at Γ. It passes over one filled level for every 20 anions, and up to as many empty ones that are spread over fewer than ten atoms. The optical permittivity is from r²SCAN in VASP.", "check_against_measurements": {"summary": "This method failed its check, against internal photoemission from one group on 12 channels and photoemission from seven groups on silicon. Between channels, a change in the insulator's conduction edge over the channel's valence edge was 0.68 eV off (root mean square), where 0.5 was allowed and predicting no change gives 0.70. A change of insulator was 0.69 eV off for electrons, against 0.64, and 0.87 for holes, against 0.92. Without silica, both were about twice as far off as predicting no change. Against internal photoemission, the conduction edges of insulators other than silica lay 0.5 eV too low on silicon, on average, and 0.5 eV too high on germanium. Barriers for holes were 0.7 eV too high on average, and Al₂O₃'s and HfO₂'s on silicon 0.9 to 2.3 eV too high. Nine of the alloy channels weren't compared, SiGe among them. The channel's gap, which the barrier for electrons subtracts, is unchecked, as are the density, the permittivity and the bonds.", "properties": {}}, "caveats": ["By our own rule, a cell is partly crystallised if its cations' strongest Bragg peak is over half a perfect crystal's. Glassy ones have 0.15 to 0.4 of it, and some lie between.", "The hybrid's gaps of these glasses can miss those of real films by about 2 eV either way. Silica's is 9.9 eV against a measured 8.9 (Afanas'ev and Stesmans, 2000)."], "quench_ps": 13.8, "partly_crystallised": false, "density_g_cm3": 3.696, "optical_permittivity_zz": 3.087, "gap_ev": {"r2scan": 3.379, "hse06": 4.283, "dielectric_dependent_pbe0": 5.674, "dielectric_dependent_pbe0_with_vibrations": 5.294}, "cations": {"Ba": {"anions_around": 5.667, "median_bond_angstrom": 2.689}, "Mg": {"anions_around": 4.333, "median_bond_angstrom": 2.006}}, "largest_force_left_ev_angstrom": 0.028, "structure_from_learned_potential": {"lattice_angstrom": [[11.934, 0.0, 0.0], [0.0, 11.934, 0.0], [0.0, 0.0, 11.934]], "sites_fractional": [["O", 0.1213, 0.2415, 0.0869], ["O", 0.1713, 0.6418, 0.8391], ["Mg", 0.9042, 0.9473, 0.1747], ["O", 0.5483, 0.5467, 0.5203], ["O", 0.061, 0.1443, 0.8509], ["Mg", 0.4687, 0.7121, 0.0383], ["Ba", 0.1893, 0.7702, 0.0069], ["O", 0.7291, 0.4281, 0.8239], ["Mg", 0.4417, 0.1293, 0.2476], ["Mg", 0.0142, 0.2185, 0.2152], ["O", 0.4489, 0.9545, 0.2429], ["O", 0.6857, 0.7952, 0.5928], ["Mg", 0.6472, 0.3235, 0.2641], ["O", 0.4155, 0.5029, 0.7869], ["Ba", 0.7923, 0.8823, 0.4276], ["Mg", 0.735, 0.137, 0.1384], ["Ba", 0.2429, 0.2394, 0.7704], ["O", 0.8922, 0.2894, 0.9498], ["Mg", 0.6862, 0.6547, 0.9828], ["Mg", 0.3634, 0.3666, 0.2414], ["Ba", 0.9238, 0.5445, 0.3204], ["Mg", 0.0679, 0.7753, 0.3166], ["Mg", 0.9877, 0.2978, 0.8198], ["Mg", 0.6301, 0.4448, 0.0769], ["Mg", 0.148, 0.9995, 0.8703], ["O", 0.9904, 0.9256, 0.3119], ["O", 0.3898, 0.7656, 0.9059], ["O", 0.7296, 0.3097, 0.1179], ["Mg", 0.3781, 0.8057, 0.2602], ["O", 0.0782, 0.178, 0.3596], ["Mg", 0.8816, 0.6867, 0.5973], ["O", 0.6617, 0.3193, 0.5806], ["O", 0.8808, 0.8172, 0.0702], ["Mg", 0.0458, 0.8496, 0.5589], ["O", 0.2243, 0.8388, 0.3111], ["Mg", 0.2466, 0.0272, 0.5986], ["Mg", 0.041, 0.545, 0.8698], ["O", 0.264, 0.9747, 0.7565], ["O", 0.1773, 0.7619, 0.6055], ["O", 0.5411, 0.5691, 0.9851], ["Mg", 0.7236, 0.2756, 0.929], ["Mg", 0.6771, 0.0468, 0.8517], ["Mg", 0.8705, 0.403, 0.074], ["Mg", 0.5714, 0.4641, 0.8493], ["O", 0.901, 0.6575, 0.8839], ["Mg", 0.0219, 0.4405, 0.6428], ["O", 0.2413, 0.463, 0.18], ["O", 0.7659, 0.9113, 0.8817], ["O", 0.6337, 0.108, 0.9988], ["O", 0.965, 0.3708, 0.216], ["Mg", 0.528, 0.8676, 0.5839], ["O", 0.7738, 0.5514, 0.0841], ["Mg", 0.9268, 0.6454, 0.0626], ["Mg", 0.2103, 0.4717, 0.434], ["Mg", 0.2508, 0.5373, 0.7414], ["O", 0.9202, 0.1069, 0.1331], ["O", 0.6051, 0.16, 0.265], ["O", 0.0915, 0.0012, 0.5512], ["Mg", 0.6899, 0.8324, 0.756], ["O", 0.6114, 0.7784, 0.0607], ["Mg", 0.7959, 0.5701, 0.782], ["Ba", 0.4272, 0.9746, 0.9072], ["O", 0.5206, 0.4229, 0.2086], ["Mg", 0.7252, 0.8872, 0.0536], ["O", 0.7408, 0.9691, 0.1986], ["O", 0.1109, 0.4137, 0.7846], ["O", 0.9227, 0.3141, 0.6693], ["O", 0.1847, 0.6307, 0.3894], ["O", 0.9285, 0.8266, 0.6706], ["O", 0.0535, 0.8696, 0.8648], ["Mg", 0.0047, 0.0481, 0.4251], ["O", 0.7724, 0.5659, 0.612], ["O", 0.4165, 0.7247, 0.4037], ["O", 0.4523, 0.7307, 0.6608], ["Mg", 0.0995, 0.4068, 0.1224], ["Ba", 0.4342, 0.3571, 0.571], ["Mg", 0.9929, 0.1715, 0.0012], ["O", 0.5761, 0.9594, 0.4428], ["Ba", 0.3603, 0.4507, 0.9978], ["O", 0.312, 0.3543, 0.3943], ["O", 0.8544, 0.0756, 0.4929], ["O", 0.227, 0.0098, 0.0143], ["O", 0.0589, 0.675, 0.1845], ["Mg", 0.5025, 0.2144, 0.0173], ["Mg", 0.6877, 0.4623, 0.5138], ["Ba", 0.9259, 0.0438, 0.7082], ["O", 0.0105, 0.4996, 0.0226], ["Mg", 0.2187, 0.6186, 0.2284], ["Ba", 0.1869, 0.0186, 0.228], ["Ba", 0.6461, 0.113, 0.5761], ["Mg", 0.2332, 0.2125, 0.4281], ["O", 0.355, 0.9104, 0.5457], ["O", 0.3812, 0.2309, 0.141], ["O", 0.2774, 0.5266, 0.5798], ["Mg", 0.4082, 0.6264, 0.5388], ["Ba", 0.5647, 0.6047, 0.2993], ["Mg", 0.9036, 0.8255, 0.9062], ["O", 0.3718, 0.1953, 0.919], ["Mg", 0.1025, 0.6239, 0.5344], ["O", 0.0045, 0.5997, 0.6738], ["O", 0.0529, 0.4566, 0.4843], ["Mg", 0.4726, 0.665, 0.8115], ["Mg", 0.605, 0.9916, 0.2801], ["O", 0.2827, 0.1867, 0.5823], ["Ba", 0.8953, 0.2889, 0.4504], ["Mg", 0.2627, 0.1723, 0.0383], ["O", 0.9757, 0.7287, 0.4598], ["O", 0.5652, 0.3468, 0.9583], ["Mg", 0.31, 0.8268, 0.6905], ["Mg", 0.7632, 0.3202, 0.7079], ["O", 0.3566, 0.6873, 0.1528], ["O", 0.5843, 0.9624, 0.7328], ["Mg", 0.0609, 0.7403, 0.7543], ["Mg", 0.6266, 0.6493, 0.6276], ["Mg", 0.2675, 0.7794, 0.4563], ["O", 0.7313, 0.431, 0.3618], ["O", 0.6498, 0.6664, 0.8016], ["Mg", 0.414, 0.9765, 0.4108], ["O", 0.7386, 0.1758, 0.7806], ["O", 0.3315, 0.1051, 0.3618]]}, "structure_after_r2scan": {"lattice_angstrom": [[11.393, -0.062, 0.204], [-0.062, 12.277, -0.245], [0.204, -0.245, 12.132]], "sites_fractional": [["O", 0.1282, 0.2533, 0.0852], ["O", 0.1643, 0.6356, 0.8506], ["Mg", 0.9129, 0.9605, 0.167], ["O", 0.5263, 0.5381, 0.5113], ["O", 0.0611, 0.1438, 0.8477], ["Mg", 0.4892, 0.7098, 0.0354], ["Ba", 0.1939, 0.7748, 0.0085], ["O", 0.7383, 0.4397, 0.813], ["Mg", 0.4423, 0.134, 0.2465], ["Mg", 0.021, 0.2214, 0.2166], ["O", 0.4467, 0.9604, 0.2343], ["O", 0.6788, 0.7772, 0.5563], ["Mg", 0.6422, 0.3243, 0.2581], ["O", 0.4141, 0.509, 0.7954], ["Ba", 0.7887, 0.8869, 0.4165], ["Mg", 0.7376, 0.1408, 0.1321], ["Ba", 0.2485, 0.2441, 0.7806], ["O", 0.8984, 0.3004, 0.9529], ["Mg", 0.7191, 0.6413, 0.0009], ["Mg", 0.3596, 0.3626, 0.245], ["Ba", 0.9088, 0.5401, 0.3312], ["Mg", 0.056, 0.7889, 0.3159], ["Mg", 0.9795, 0.2985, 0.8122], ["Mg", 0.6305, 0.4425, 0.0765], ["Mg", 0.1442, 0.9964, 0.8673], ["O", 0.9908, 0.935, 0.3047], ["O", 0.4046, 0.7666, 0.9144], ["O", 0.7264, 0.3113, 0.1127], ["Mg", 0.3955, 0.8063, 0.25], ["O", 0.0763, 0.1748, 0.3591], ["Mg", 0.8592, 0.6935, 0.582], ["O", 0.6534, 0.3149, 0.5842], ["O", 0.9049, 0.8189, 0.0763], ["Mg", 0.0332, 0.8469, 0.5731], ["O", 0.2269, 0.826, 0.3051], ["Mg", 0.2429, 0.0295, 0.5991], ["Mg", 0.0272, 0.5396, 0.8864], ["O", 0.2686, 0.9767, 0.7507], ["O", 0.1693, 0.7612, 0.6121], ["O", 0.5627, 0.5677, 0.988], ["Mg", 0.7256, 0.273, 0.9338], ["Mg", 0.6966, 0.0469, 0.8614], ["Mg", 0.8742, 0.4033, 0.0855], ["Mg", 0.5751, 0.4691, 0.8515], ["O", 0.8787, 0.6501, 0.9063], ["Mg", 0.0208, 0.4473, 0.6422], ["O", 0.2402, 0.469, 0.2069], ["O", 0.7671, 0.906, 0.8979], ["O", 0.6383, 0.1215, 0.9963], ["O", 0.9638, 0.3683, 0.2249], ["Mg", 0.5187, 0.8304, 0.5224], ["O", 0.7816, 0.5477, 0.1159], ["Mg", 0.9386, 0.6457, 0.0886], ["Mg", 0.2058, 0.4638, 0.4312], ["Mg", 0.2445, 0.5275, 0.7544], ["O", 0.9256, 0.1157, 0.1281], ["O", 0.6092, 0.1641, 0.2631], ["O", 0.0857, 0.9918, 0.5475], ["Mg", 0.7102, 0.8346, 0.7363], ["O", 0.634, 0.7573, 0.093], ["Mg", 0.7974, 0.5793, 0.7629], ["Ba", 0.437, 0.975, 0.8932], ["O", 0.5159, 0.425, 0.2045], ["Mg", 0.7323, 0.876, 0.0594], ["O", 0.7441, 0.9771, 0.186], ["O", 0.1015, 0.4181, 0.7883], ["O", 0.9263, 0.3127, 0.6608], ["O", 0.2352, 0.6243, 0.4152], ["O", 0.8872, 0.8331, 0.667], ["O", 0.0593, 0.858, 0.8532], ["Mg", 0.0032, 0.0484, 0.4264], ["O", 0.7637, 0.5621, 0.5915], ["O", 0.443, 0.7507, 0.3951], ["O", 0.4352, 0.725, 0.644], ["Mg", 0.1027, 0.4115, 0.1355], ["Ba", 0.4239, 0.3584, 0.5768], ["Mg", 0.9984, 0.1848, 0.999], ["O", 0.5789, 0.9627, 0.4305], ["Ba", 0.3595, 0.4775, 0.0161], ["O", 0.3107, 0.3457, 0.3983], ["O", 0.8458, 0.0757, 0.4965], ["O", 0.2167, 0.0082, 0.0141], ["O", 0.0583, 0.6688, 0.2085], ["Mg", 0.5012, 0.2207, 0.0141], ["Mg", 0.6725, 0.4529, 0.5122], ["Ba", 0.9198, 0.0517, 0.6999], ["O", 0.0206, 0.5047, 0.0388], ["Mg", 0.226, 0.6274, 0.2468], ["Ba", 0.1964, 0.0112, 0.2268], ["Ba", 0.6238, 0.1045, 0.5889], ["Mg", 0.2297, 0.2095, 0.4343], ["O", 0.3497, 0.9121, 0.5347], ["O", 0.3796, 0.227, 0.1432], ["O", 0.2528, 0.5108, 0.5946], ["Mg", 0.3758, 0.6129, 0.5289], ["Ba", 0.5801, 0.6019, 0.2949], ["Mg", 0.9064, 0.8168, 0.9122], ["O", 0.3749, 0.1783, 0.9173], ["Mg", 0.1021, 0.624, 0.5367], ["O", 0.9824, 0.6067, 0.6773], ["O", 0.0415, 0.4691, 0.4815], ["Mg", 0.4696, 0.6723, 0.7968], ["Mg", 0.6087, 0.0018, 0.2748], ["O", 0.2732, 0.1851, 0.5877], ["Ba", 0.8834, 0.285, 0.4514], ["Mg", 0.2628, 0.1665, 0.0383], ["O", 0.9798, 0.7336, 0.4594], ["O", 0.5625, 0.3509, 0.9535], ["Mg", 0.3087, 0.8355, 0.675], ["Mg", 0.7585, 0.3196, 0.7073], ["O", 0.3645, 0.6821, 0.1484], ["O", 0.6134, 0.9692, 0.7397], ["Mg", 0.073, 0.7262, 0.7554], ["Mg", 0.6121, 0.6446, 0.6125], ["Mg", 0.2735, 0.7843, 0.4495], ["O", 0.722, 0.4204, 0.3632], ["O", 0.6471, 0.6765, 0.7727], ["Mg", 0.4117, 0.979, 0.4032], ["O", 0.7492, 0.181, 0.787], ["O", 0.3322, 0.1053, 0.365]]}, "run_times": ["r²SCAN and HSE06 on the channel's crystal in our DFT code (8 atoms): 44 s on 16 vCPUs (Intel Xeon).", "melt, quench and vibrations of the glass with PET-MAD, 6 runs (120 atoms): 1,067 to 2,972 s each on 4 vCPUs (AMD EPYC, Intel Xeon).", "r²SCAN relaxation of the glass in our DFT code, 6 runs (120 atoms): 136 to 436 s each on 16 vCPUs (AMD EPYC, Intel Xeon).", "levels of the glass in our DFT code, once with HSE06 and twice with dielectric-dependent PBE0, 6 runs (120 atoms): 425 to 1,077 s each on 16 vCPUs (AMD EPYC, Intel Xeon).", "melt and quench of the insulator on the channel with PET-MAD, 10 runs (254 atoms): 1,263 to 3,020 s each on 16 vCPUs (AMD EPYC).", "r²SCAN relaxation of the stack in our DFT code, 10 runs (254 atoms): 284 to 1,009 s each on 16 vCPUs (AMD EPYC, Intel Xeon)."]}